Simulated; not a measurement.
{"formula": "Mg2Si", "space_group": "Fm-3m", "property": "relaxed structure and ground state", "method": {"name": "vdW-DF-cx", "program": "VASP 6.6.1", "in_general": "The crystal is relaxed with density functional theory in VASP, a plane-wave PAW code, using vdW-DF-cx, a nonlocal van der Waals functional, with spin. DFT starts from a learned potential's guess (PET-MAD or PET-OMat) where that lies near the starting structure, and from the starting structure too where the guess goes far. A few collinear magnetic orders are tried wherever a moment survives, and the relaxation keeps the starting symmetry unless such an order lowers it. All this is at 0 K, for perfectly ordered crystals, without zero-point energy, spin–orbit coupling or a Hubbard U. VASP gives the energies, forces and stresses, and our own optimiser moves the atoms and the cell, with the stress corrected for the finite cutoff."}, "structure": {"cell": {"a": 6.351}, "sites": [["Mg", "8c", 0.25, 0.25, 0.25], ["Si", "4a", 0, 0, 0]], "relaxed_in": "vdW-DF-cx", "starting_structure": "a measured one from the Crystallography Open Database", "before_relaxation": {"space_group": "Fm-3m", "cell": {"a": 6.35}, "sites": [["Mg", "8c", 0.25, 0.25, 0.25], ["Si", "4a", 0, 0, 0]]}}, "values": {"volume_Å3_per_atom": 21.34, "density_g_per_cm3": 1.99, "formation_energy_eV_per_atom": -0.168, "band_gap_eV": 0.19, "least_direct_gap_eV": 1.92, "magnetic_order": "none"}, "measured": ["Measured at an unlisted temperature: a = 6.350 Å (Zeitschrift für Metallkunde 66, 605, 1975; COD 1537740). The relaxed volume is 0.1% larger."], "notes_on_the_results": {"notes": ["Relaxed Mg₂Si: space group Fm-3m, 3 atoms in the primitive cell, 21.34 Å³ per atom, 1.99 g/cm³", "Neighbours: Mg has 4 Si at 2.75 Å and 6 Mg at 3.18 Å. Si has 8 Mg at 2.75 Å [cube].", "Formation energy: −0.168 eV per atom, from hcp Mg (space group P6_3/mmc) and Si (space group Fd-3m).", "Magnetism: no moments survive from a start with parallel spins.", "Band gap (vdW-DF-cx): 0.19 eV, indirect, from Γ to X. The least direct gap is 1.92 eV, at Γ."]}, "run_times": {"this_calculation": ["VASP, vdW-DF-cx single point, 2 runs (3 atoms): 12 s (4×4×4 k-mesh, spin-polarised, light settings) and 26 s (7×7×7 k-mesh) on 16 vCPUs (AMD EPYC).", "The learned potential PET-OMat, finite-difference Hessian to precondition DFT's relaxation (3 atoms): 11 s on 4 vCPUs (AMD EPYC).", "VASP, vdW-DF-cx relaxation (3 atoms, 5×5×5 k-mesh, 3 steps): 27 s on 16 vCPUs (AMD EPYC).", "VASP, vdW-DF-cx single point with band energies (3 atoms, 7×7×7 k-mesh, bands at 101 k-points): 31 s on 16 vCPUs (AMD EPYC).", "Together these used 26 vCPU-minutes."]}}